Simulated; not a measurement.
{"formula": "ZnNiTiO4", "space_group": "Imma", "property": "dielectric response", "method": {"name": "r²SCAN+U (U = 2.4 eV on Ni and 1.4 eV on Ti) finite displacements for the vibrations and the Born charges, by forces and Berry phases, and HSE06 perturbation theory for the electronic permittivity, at 0 K, in its magnetic order", "program": "dft", "known_error": "In our tests of this method on magnetic insulators in which HSE06 gave a value, most of them with a U, the electronic permittivity was typically 5% from the measured one (12 crystals, whose mean errors reached 10%), and the static one typically 7% (15, many measured at room temperature, whose mean errors reached 21%)."}, "notes": ["Perturbation theory here doesn't take r²SCAN with spin, so the electronic permittivity is HSE06's, on the same structure.", "The indices and the reflectance, at normal incidence, hold well below the gap and above the vibrations, and the polarisability is by Clausius and Mossotti's relation. A single permittivity is a mean over directions, and the single index and the reflectance follow from the mean electronic permittivity. The principal indices are listed lowest first, and the birefringence is their spread.", "Tensors have x along a and y in the plane of a and b, and a Born tensor is that of the atom at its site's listed position, with a row for each direction of the field. An element's sites are numbered in the structure's order.", "The listed frequencies are harmonic, at Γ and transverse, with each degenerate set given once. Stability away from Γ wasn't calculated.", "The remaining notes are on the crystal's structure and ground state.", "In our tests on oxides of divalent Mn or Ni, the gap in r²SCAN with a U was mostly too narrow, by up to 1.8 eV.", "r²SCAN+U can choose the wrong magnetic order, or give one to a crystal that really has none."], "structure": {"cell": {"a": 5.895, "b": 5.98, "c": 8.424}, "sites": [["Zn", "4e", 0, 0.25, 0.6353], ["Ni", "4c", 0.25, 0.25, 0.25], ["Ti", "4a", 0, 0, 0], ["O", "8h", 0, 0.0142, 0.2296], ["O", "8i", 0.224, 0.25, 0.0005]], "relaxed_in": "r²SCAN+U (U = 2.4 eV on Ni and 1.4 eV on Ti)", "starting_structure": "a calculated one from the Alexandria database"}, "values": {"static_permittivity": 39.1, "electronic_permittivity": 4.58, "ionic_permittivity": 34.5, "refractive_index": 2.14, "principal_refractive_indices": [2.04, 2.183, 2.191], "birefringence": 0.152, "reflectance_below_the_gap": 0.132, "electronic_polarisability_Å3_per_formula_unit": 9.64, "static_permittivity_tensor": [[13.8, 0, 0], [0, 86.5, 0], [0, 0, 17.1]], "electronic_permittivity_tensor": [[4.16, 0, 0], [0, 4.77, 0], [0, 0, 4.8]], "born_charges_e": [{"site": "Zn", "mean": 2.4, "tensor": [[2.58, 0, 0], [0, 2.14, 0], [0, 0, 2.49]]}, {"site": "Ni", "mean": 1.86, "tensor": [[2.01, 0, 0.66], [0, 1.79, 0], [0.95, 0, 1.78]]}, {"site": "Ti", "mean": 5.31, "tensor": [[3.7, 0, 0], [0, 6.48, 0.53], [0, 0.34, 5.76]]}, {"site": "O1", "mean": -2.28, "tensor": [[-1.63, 0, 0], [0, -2.08, 0.12], [0, -0.08, -3.13]]}, {"site": "O2", "mean": -2.51, "tensor": [[-2.52, 0, 0.09], [0, -3.12, 0], [0.3, 0, -1.89]]}], "infrared_active_frequencies_cm-1": [87, 136, 138, 156, 174, 215, 272, 290, 320, 331, 377, 396, 397, 408, 455, 478, 516, 538, 565, 650], "permittivity_that_each_adds": [21.6, 1.24, 0.0, 0.05, 0.55, 0.21, 5.43, 0.52, 1.46, 0.07, 0.05, 0.8, 1.19, 0.15, 0.03, 0.1, 0.57, 0.47, 0.04, 0.08], "other_optical_frequencies_cm-1": [84, 174, 175, 176, 190, 317, 344, 355, 363, 389, 400, 456, 467, 483, 505, 541, 576, 652, 696], "highest_polar_longitudinal_frequency_cm-1": 756}, "ground_state": {"method": "r²SCAN+U", "program": "dft", "energy_above_hull_meV_per_atom": 18, "magnetic_order": "antiferromagnetic"}, "notes_on_the_results": {"notes": ["Of the 34.5 that the ions add to the mean permittivity, 21.6 comes from the vibration at 87 cm⁻¹ (kinetic energy 77% Ti and 11% Ni) and 5.43 from that at 272 cm⁻¹ (78% O). The polar vibrations' mean frequency, weighted by what each adds and taken over inverse squares, is 107 cm⁻¹.", "The lowest optical vibration's kinetic energy is 96% Ti, and the highest one's 100% O.", "The structure's symmetry forbids piezoelectricity.", "For comparison, the crystal was relaxed again and calculated wholly in PBEsol, with a U of 6.2 eV on Ni. Its volume there is 0.8% smaller. Its gap on the k-mesh is then 1.66 eV. That gives a mean electronic permittivity of 5.55 and no firm static one, with the lowest vibration at 35i cm⁻¹. That relaxation, and any run in PBEsol with phonons or Berry phases, count in this record's times, but not in its values.", "The remaining notes are on the crystal's structure and ground state.", "The crystal lies 18 meV per atom above another structure of this formula, one built by analogy with a form of ZnNiGeO₄, in space group P4_122."]}, "run_times": {"this_property": ["r²SCAN+U finite-difference Γ-point phonons with their ground state (28 atoms, 72 k-points, spin-polarised): 10 min on 16 vCPUs (AMD EPYC).", "r²SCAN+U single point with Berry-phase polarisation, 16 runs (28 atoms, 100 k-points, spin-polarised): 20 to 55 s each on 16 vCPUs, summing to 11 min.", "HSE06 single point (28 atoms, 3×3×3 k-mesh, spin-polarised): 67 s on 16 vCPUs (AMD EPYC).", "HSE06 DFPT permittivity and Born charges with their ground state (28 atoms, 3×3×3 k-mesh, further k-points of its own for the field's response, spin-polarised): 8.1 min on 32 vCPUs (AMD EPYC).", "PBEsol+U single point (28 atoms, 36 k-points, spin-polarised): 20 s on 4 vCPUs (AMD EPYC).", "PBEsol+U single point (28 atoms, 150 k-points, spin-polarised): 16 s on 16 vCPUs (AMD EPYC).", "PBEsol+U relaxation (28 atoms, 36 k-points, spin-polarised, 5 steps): 14 s on 16 vCPUs (AMD EPYC).", "PBEsol+U single point with band energies, 3 runs (28 atoms, 150 k-points, spin-polarised): from 17 s (bands at 7 k-points) to 29 s (bands at 72 k-points) on 16 vCPUs (AMD EPYC), summing to 64 s.", "PBEsol+U DFPT Γ-point phonons, permittivity and Born charges with their ground state (28 atoms, 72 k-points, further k-points of its own for the field's response, spin-polarised): 6.0 min on 16 vCPUs (AMD EPYC).", "PBEsol+U DFPT Γ-point phonons with their ground state (28 atoms, 200 k-points, spin-polarised): 9.7 min on 16 vCPUs (AMD EPYC).", "Together these used 15 vCPU-hours."]}}